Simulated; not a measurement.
{"formula": "Hg2O(NO3)", "space_group": "P2_1/c", "property": "refractive index and optical absorption", "method": {"name": "r²SCAN+rVV10 by independent particles, moved to HSE06's gap, without excitons, local fields, phonons or spin–orbit coupling", "program": "dft", "known_error": "In our tests on 54 crystals with direct gaps over 1.2 eV, it missed the refractive index measured below the gap by 3% on average, while Abbe numbers were about a quarter too high, and absorption near the edge was often only half the measured."}, "notes": ["Local fields would lower the index and the absorption most for light polarised perpendicular to its layers. In our tests on four layered semiconductors, that index less the one within the layers was 0.2 to 0.6 too high, so a large birefringence may be half the real one, and a small one many times too small or of the wrong sign. If p, d or f levels of Hg form a band edge, spin–orbit coupling mixes them, which can brighten a weak or forbidden transition, though not one that parity forbids, and can shrink the spread between polarisations.", "The onsets share the error of HSE06's gap. In our tests on 150 semiconductors to which it gave 1 to 4 eV, HSE06 missed the measured gap by 0.3 eV on average, and was up to about 1 eV too narrow in ionic ones.", "Coordinates of k are in the reciprocal axes of the conventional cell.", "The remaining notes are on the crystal's structure and ground state.", "The gap in r²SCAN+rVV10 is typically 20 to 30% too narrow, by our tests."], "values": {"refractive_index_at_long_wavelengths": 2.12, "electronic_permittivity": 4.51, "refractive_index_at_589_nm": 2.25, "refractive_index_at_589_nm_by_polarisation": {"at 33° from c": 2.07, "along b": 2.13, "at 22° from a": 2.51}, "birefringence_at_long_wavelengths": 0.346, "birefringence_at_589_nm": 0.437, "abbe_number": null, "onset_of_direct_absorption_at_1_per_μm_eV": 2.98, "onset_above_band_gap_eV": 0.42, "onset_of_direct_absorption_at_10_per_μm_eV": 3.26, "direct_absorption_at_589_nm_per_μm": 0, "efficiency_of_an_ideal_solar_cell_0.5_μm_thick_by_direct_absorption_percent": 4.2}, "structure": {"cell": {"a": 5.532, "b": 6.649, "c": 11.378, "beta": 101.06}, "sites": [["Hg", "4e", 0.0029, 0.1846, 0.2605], ["Hg", "4e", 0.3249, 0.5179, 0.5564], ["N", "4e", 0.4476, 0.0263, 0.6363], ["O", "4e", 0.0153, 0.5539, 0.6453], ["O", "4e", 0.2396, 0.1041, 0.6024], ["O", "4e", 0.3658, 0.5946, 0.8953], ["O", "4e", 0.4673, 0.6265, 0.2047]], "relaxed_in": "r²SCAN+rVV10", "starting_structure": "a calculated one from the Materials Project"}, "ground_state": {"method": "r²SCAN+rVV10", "program": "dft", "energy_above_hull_meV_per_atom": 0, "magnetic_order": "none"}, "notes_on_the_results": {"notes": ["Every transition is moved up by 0.74 eV, which makes the least direct gap 2.56 eV, as in HSE06. That is also its band gap.", "The transition across r²SCAN+rVV10's least direct gap, at the zone-boundary point k = (0.5, 0, 0), is forbidden or nearly so: its Kane energy 2|p|²/m is under 0.01 eV. The first transition at that point whose mean Kane energy is 1 eV or more lies 0.43 eV higher.", "Direct absorption that is under 1 per μm, but can still matter in a thick piece, begins at the least direct gap of 2.56 eV.", "Some polarisation reaches 1 per μm at 2.96 eV, and at 3.38 eV all of them do, a spread of 0.42 eV. The first polarisation lies at 5° from a and the last along b, 90° apart.", "Up to 10 eV, the mean ε₂, smoothed by 0.1 eV, has peaks of 3.8 at 3.6 eV, 4.8 at 6.1 eV and 2.9 at 8.1 eV.", "The mean index rises by 0.1265 from 656 to 486 nm, for an Abbe number of 9.9, which doesn't count, since the crystal absorbs at or near those wavelengths.", "Sunlight (AM1.5G) offers 5.5 mA/cm² above the band gap of 2.56 eV, of which a film 500 nm thick on a mirror, with no reflection at its front, absorbs 2.0. With only the radiative loss of a perfect absorber with that gap, a film's efficiency would be 4.2%."]}, "run_times": {"this_property": ["HSE06 single point with band energies (28 atoms, 24 k-points, bands at 2 k-points): 35 s on 16 vCPUs (AMD EPYC).", "r²SCAN+rVV10 single point with independent-particle optics (28 atoms, 48 k-points, 24-point k-mesh for the optics, 225 bands, k·p interpolation between the k-points): 40 s on 16 vCPUs (AMD EPYC).", "r²SCAN+rVV10 single point with independent-particle optics (28 atoms, 48 k-points, 1 k-point for the optics, 41 empty bands): 22 s on 16 vCPUs (AMD EPYC).", "Together these used 26 vCPU-minutes."]}}